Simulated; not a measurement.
{"formula": "La3Mg3Ni2", "space_group": "C2/m", "property": "plasma frequency and Fermi velocity", "method": {"name": "r²SCAN", "program": "The DFT code and BoltzTraP2 26.3.1", "known_error": "In our tests on 28 metals, its plasma frequencies missed the measured ones by 13% in the median and were mostly too high, most of all in the magnets Fe and FeSn, at 1.7 and 2.6 times the measured."}, "notes": ["BoltzTraP2 interpolated the bands from 6463 irreducible k-points. The sums over the Fermi surface are at 300 K, without spin–orbit coupling. The plasma frequency is Drude's, unscreened. All electrons are taken to have one mean free path λ, which isn't calculated. Correlations that make electrons heavier are left out."], "structure": {"cell": {"a": 17.125, "b": 4.629, "c": 5.166, "beta": 99.55}, "sites": [["La", "2a", 0, 0, 0], ["La", "4i", 0.1703, 0, 0.5868], ["Mg", "2d", 0, 0.5, 0.5], ["Mg", "4i", 0.3571, 0, 0.9429], ["Ni", "4i", 0.2182, 0, 0.1075]], "relaxed_in": "r²SCAN", "starting_structure": "a calculated one from the Alexandria database"}, "values": {"plasma_frequency_eV": 2.66, "rms_fermi_velocity_1e5_m_per_s": 3.08, "resistivity_times_mean_free_path_1e-16_ohm_m2": 23.4, "lowest_plasma_frequency_eV": 2.29, "highest_plasma_frequency_eV": 2.95, "resistivity_times_mean_free_path_along_best_axis_1e-16_ohm_m2": 19.5, "resistivity_times_mean_free_path_along_worst_axis_1e-16_ohm_m2": 30.5}, "ground_state": {"method": "r²SCAN", "program": "dft", "energy_above_hull_meV_per_atom": 22, "magnetic_order": "none"}, "notes_on_the_results": {"notes": ["The plasma frequency is 2.95 eV along b, 2.71 at 20° from c and 2.29 at 20° from the normal to the bc plane, with a root mean square of 2.66. On their own k-mesh, these sums have 0.72 states per eV and atom at the Fermi level.", "The resistivity times λ is 19.5 × 10⁻¹⁶ Ω m² along b, 22.6 at 30° from c and 30.5 at 22° from [101], with a harmonic mean of 23.4."]}, "run_times": {"this_property": ["r²SCAN single point with band energies, 13 runs (8 atoms, 243 k-points): from 12 s (bands at 112 k-points) to 71 s (bands at 1,616 k-points) on 16 vCPUs (AMD EPYC), summing to 7.1 min.", "BoltzTraP2, band interpolation and Boltzmann transport, 4 runs (8 atoms, 5 bands): from 2 s (112 irreducible k-points) to 19 s (2,119 irreducible k-points) on 4 vCPUs (Intel Xeon), summing to 27 s.", "BoltzTraP2, band interpolation and Boltzmann transport (8 atoms, 5 bands, 6,463 irreducible k-points): 91 s on 32 vCPUs (AMD EPYC).", "Together these used 2.7 vCPU-hours."]}}